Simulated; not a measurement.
{"molecule": "PhCF3", "what": "How trifluoromethylbenzene ionises, takes up an electron and breaks into ions, in the gas", "formula": "C7H5F3", "smiles": "FC(F)(F)c1ccccc1", "about": "Each species is calculated as one molecule in vacuum, in its lowest form found. Molecules are chosen to fill series, and some have never been made.", "series": ["The ions of the benzenes PhX, in the gas", "Ions by the loss of all but Ph from the benzenes PhX, in the gas", "Ions by the loss of H from the benzenes PhX, in the gas"], "method": {"program": "PySCF 2.15.1, with density fitting. Our own code converges most of its orbitals, by direct minimisation, moves the atoms, and does some of its sums in a faster order.", "structures": "Relaxed in ωB97X-D3(BJ) and def2-TZVP (def2-SVP on C and H past 12 atoms), with core potentials beyond Kr, and with diffuse s and p functions for an anion. Differences of its forces gave the harmonic vibrations. Hirshfeld's charges and spins rest on spherical, spin-restricted Hartree–Fock atoms in their ground configurations, with fractional fillings.", "search": "A neutral's shapes, conformers and spins were searched with the learned potential OrbMol-v2, and then with DFT. Each ion was relaxed in its likely spins, first in def2-SVP, from the neutral's structure, from forms that the potential proposed and, with up to 8 atoms, from stretched and bent ones. It's the lowest form that any start reached, even if its bonds changed. Other isomers weren't searched for, and may lie lower.", "energies": "Differences of single points on those structures, with all electrons and scalar relativity (X2C), in x2c-TZVPPall with diffuse s, p and d functions (on H, x2c-TZVPall with a diffuse s). Each electronic state is the lowest found in ωB97X-D3(BJ), and the other methods start from it. Open shells are unrestricted, and so is a singlet where that was found to lower it. The main method is ωB97M-V, whose VV10 term is added after convergence, and B2GP-PLYP is a double hybrid. Each species has the spin that is lowest in ωB97M-V, unless all three other functionals put another lower. PBE0, and r²SCAN more so, tend to spread a hole or an extra electron too widely, which makes such ions too stable. An anion counts only if it holds its electron, in ωB97M-V and at its own structure, since the energy of one that doesn't depends on the basis.", "CCSD(T)": "On BHandHLYP's determinant of the same state, in x2c-QZVPPall with diffuse s to f functions (on H, x2c-TZVPPall with diffuse s and p). The empty orbitals are cut to the natural ones with fillings over about 10⁻⁴, and MP2 adds the rest. The valence is correlated, with the outer core of groups 1 to 12 and the filled d shell of groups 13 and 14. It isn't extrapolated to a complete basis.", "shared_terms": "Every method's value includes the same spin–orbit shift, from two-component X2C with Boettger's screening, in a split-valence basis, with 30% exact and 70% non-collinear Slater exchange, whose spin part is scaled where a transition metal's spin would otherwise change. In tests that scaling itself lowered a state by up to 0.14 eV (2% of an ionisation energy), and which states had it isn't recorded. The shift can also miss much of a degenerate level's lowering, which matters most in small radicals of heavy metals. Adiabatic values and thresholds are for 0 K, with the same unscaled zero-point energies. Vertical ones have none. An affinity is positive where the anion lies below the neutral.", "neutrals_whose_search_was_refined_in_PBE0-D3(BJ)_in_dft": ["Ph", "CF3"]}, "checks_against_measurements": ["On 58 measured vertical ionisation energies of main-group molecules (all closed-shell, and mostly halides, hydrides and organics), ωB97M-V is off by a mean of 0.14 eV (1.3%), which passes the limit of 3% that was set beforehand, as do its trends. Its mean signed error is -0.7%, and its largest is 0.64 eV. Its differences between related molecules are 8% off, and 123 of the 123 that are clearly not zero have the right sign. The other methods' mean errors are PBE0-D3(BJ) 2.6% on 58, r²SCAN-D4 3.9% on 58, B2GP-PLYP-D3(BJ) 1.5% on 58, CCSD(T) 0.8% on 57.", "On 34 measured adiabatic ionisation energies of main-group molecules (mostly small hydrides, halides and alkyls, and none of Ga, In, Sn or Zn), ωB97M-V is off by a mean of 0.16 eV (1.6%), which passes the limit of 3% that was set beforehand, as do its trends. Its mean signed error is -1.5%, and its largest is 0.49 eV. Its differences between related molecules are 6% off, and 62 of the 63 that are clearly not zero have the right sign. The other methods' mean errors are PBE0-D3(BJ) 2.0% on 52, r²SCAN-D4 2.6% on 52, B2GP-PLYP-D3(BJ) 1.4% on 52, CCSD(T) 0.7% on 52. Cases that ωB97M-V was probably fitted to don't count for it.", "On 16 measured thresholds of dissociative ionisation (of halomethanes, three hydrides and three carbonyls), ωB97M-V is off by a mean of 0.25 eV (2.1%), which passes the limit of 3% that was set beforehand, as do its trends. Its mean signed error is -2.1%, and its largest is 0.86 eV. Its differences between related molecules are 8% off, and 20 of the 21 that are clearly not zero have the right sign. The other methods' mean errors are PBE0-D3(BJ) 0.8% on 16, r²SCAN-D4 2.1% on 16, B2GP-PLYP-D3(BJ) 4.0% on 16, CCSD(T) 1.0% on 14.", "Vertical affinities and the other thresholds have no check of their own."], "check_of_the_search": "120 of these molecules, of up to 25 atoms, were drawn at random and calculated again from other starts, with twice the search. Of 63 main-group ones, 59 kept their ionisation energies and adiabatic affinity within 0.05 eV (about 0.5% of an ionisation energy), and in 1 a value changed by over 0.2 eV or only one search found the ion. Of 57 with a transition metal, 54 kept their ionisation energies and adiabatic affinity within 0.05 eV (about 0.5% of an ionisation energy), and in none a value changed by over 0.2 eV or only one search found the ion.", "check_in_a_second_code": "Psi4 1.11 repeated ωB97M-V's single points for 56 small molecules drawn at random, from its own first guess and with no search for the electronic state. Of 99 adiabatic ionisation energies and affinities, 88 agree within 0.02 eV (about 0.2% of an ionisation energy, or 1% of an affinity), and 9 differ by over 0.1 eV. In 8 of those Psi4's total energies are the higher, as they would be if it stopped in a higher state. The median difference is 0.3 meV. ", "doubts": ["Some of these results are doubtful; see the notes after them."], "ionisation": {"vertical_ionisation_energy": {"eV": {"ωB97M-V": 9.77, "PBE0-D3(BJ)": 9.73, "r²SCAN-D4": 9.67, "B2GP-PLYP-D3(BJ)": 9.85, "CCSD(T)": 9.93}, "agreement": "They agree on its sign, and span 0.26 eV (3% of ωB97M-V's).", "of_which_eV": {"spin–orbit": 0.0}}, "adiabatic_ionisation_energy": {"eV": {"ωB97M-V": 9.52, "PBE0-D3(BJ)": 9.48, "r²SCAN-D4": 9.43, "B2GP-PLYP-D3(BJ)": 9.6, "CCSD(T)": 9.66}, "agreement": "They agree on its sign, and span 0.23 eV (2% of ωB97M-V's).", "of_which_eV": {"zero-point": -0.07, "spin–orbit": 0.0}}, "the_ion's_relaxation_from_the_neutral's_structure_in_ωB97M-V_eV": -0.18, "the_orbital_that_is_emptied_in_ωB97M-V": {"percent_on": {"C 2p": 98}, "rms_radius_Å": 1.8, "without_that_electron_it_is_a": "doublet"}}, "attachment": {"notes": ["At the neutral's structure, PhCF3⁻ isn't bound in these calculations, so no vertical affinity is given.", "The lowest form found of PhCF3⁻ doesn't hold its electron in ωB97M-V.", "With its dipole of 2.9 D in ωB97M-V, the neutral may hold an electron very weakly at its own structure, farther out than these bases reach."]}, "breaking": {"a_threshold_is": "The least energy that an electron has to bring, for two parts at rest in their lowest forms. An ion can appear later than that, since no barrier or rate of breaking is calculated, and attachment happens only at the molecule's resonances, which aren't calculated either. A negative threshold means that the step gives out energy. To break a bond into neutrals or an ion pair, an electron usually has to excite the molecule first, which can take several eV more than the energy given. Only the breaks that are listed were calculated, and another, such as one within a ligand or the loss of H2 or HX, may need less.", "breaks": [{"parts": [{"species": "C7H5F2 (SMILES F[C](F)c1ccccc1)", "spins": {"C7H5F2 (SMILES F[C](F)c1ccccc1)": "doublet", "C7H5F2⁺ (from the SMILES F[C](F)c1ccccc1)": "singlet", "C7H5F2⁻ (from the SMILES F[C](F)c1ccccc1)": "singlet"}, "in_ωB97M-V_eV": {"adiabatic ionisation energy": 6.87, "adiabatic electron affinity": 1.02}}, {"species": "F", "name": "fluorine atom", "spins": {"F": "doublet", "F⁺": "triplet", "F⁻": "singlet"}, "in_ωB97M-V_eV": {"adiabatic ionisation energy": 17.43, "adiabatic electron affinity": 3.34}}], "thresholds": [{"bond dissociation energy at 0 K": "PhCF3 → C7H5F2 (SMILES F[C](F)c1ccccc1) + F", "eV": {"ωB97M-V": 5.09, "PBE0-D3(BJ)": 4.85, "r²SCAN-D4": 4.85, "B2GP-PLYP-D3(BJ)": 5.15, "CCSD(T)": 5.13}, "agreement": "They agree on its sign, and span 0.30 eV (6% of ωB97M-V's).", "of_which_eV": {"zero-point": -0.17, "spin–orbit": 0.0}}, {"dissociative ionisation": "e⁻ + PhCF3 → C7H5F2⁺ (from the SMILES F[C](F)c1ccccc1) + F + 2 e⁻", "eV": {"ωB97M-V": 11.96, "PBE0-D3(BJ)": 11.8, "r²SCAN-D4": 11.82, "B2GP-PLYP-D3(BJ)": 11.85, "CCSD(T)": 12.06}, "agreement": "They agree on its sign, and span 0.26 eV (2% of ωB97M-V's).", "of_which_eV": {"zero-point": -0.08, "spin–orbit": 0.0}, "dissociation_energy_of_PhCF3⁺_into_these_in_ωB97M-V_eV": 2.44}, {"dissociative ionisation": "e⁻ + PhCF3 → C7H5F2 (SMILES F[C](F)c1ccccc1) + F⁺ + 2 e⁻", "eV": {"ωB97M-V": 22.52, "PBE0-D3(BJ)": 22.28, "r²SCAN-D4": 22.37, "B2GP-PLYP-D3(BJ)": 22.52, "CCSD(T)": 22.46}, "agreement": "They agree on its sign, and span 0.24 eV (1% of ωB97M-V's).", "of_which_eV": {"zero-point": -0.17, "spin–orbit": 0.0}, "dissociation_energy_of_PhCF3⁺_into_these_in_ωB97M-V_eV": 13.0}, {"dissociative attachment": "e⁻ + PhCF3 → C7H5F2⁻ (from the SMILES F[C](F)c1ccccc1) + F", "eV": {"ωB97M-V": 4.08, "PBE0-D3(BJ)": 4.0, "r²SCAN-D4": 3.97, "B2GP-PLYP-D3(BJ)": 4.0, "CCSD(T)": 4.04}, "agreement": "They agree on its sign, and span 0.11 eV (3% of ωB97M-V's).", "of_which_eV": {"zero-point": -0.22, "spin–orbit": 0.0}}, {"dissociative attachment": "e⁻ + PhCF3 → C7H5F2 (SMILES F[C](F)c1ccccc1) + F⁻", "eV": {"ωB97M-V": 1.76, "PBE0-D3(BJ)": 1.63, "r²SCAN-D4": 1.56, "B2GP-PLYP-D3(BJ)": 1.79, "CCSD(T)": 1.79}, "agreement": "They agree on its sign, and span 0.23 eV (13% of ωB97M-V's).", "of_which_eV": {"zero-point": -0.17, "spin–orbit": 0.0}}, {"ion pair": "e⁻ + PhCF3 → C7H5F2⁺ (from the SMILES F[C](F)c1ccccc1) + F⁻ + e⁻", "eV": {"ωB97M-V": 8.63, "PBE0-D3(BJ)": 8.58, "r²SCAN-D4": 8.53, "B2GP-PLYP-D3(BJ)": 8.49, "CCSD(T)": 8.71}, "agreement": "They agree on its sign, and span 0.22 eV (3% of ωB97M-V's).", "of_which_eV": {"zero-point": -0.08, "spin–orbit": 0.0}}]}, {"parts": [{"species": "Ph", "name": "phenyl radical", "spins": {"Ph": "doublet", "Ph⁺": "singlet", "Ph⁻": "singlet"}, "in_ωB97M-V_eV": {"adiabatic ionisation energy": 8.08, "adiabatic electron affinity": 1.12}}, {"species": "CF3", "name": "trifluoromethyl radical", "spins": {"CF3": "doublet", "CF3⁺": "singlet", "CF3⁻": "singlet"}, "in_ωB97M-V_eV": {"adiabatic ionisation energy": 8.91, "adiabatic electron affinity": 1.84}}], "thresholds": [{"bond dissociation energy at 0 K": "PhCF3 → Ph + CF3", "eV": {"ωB97M-V": 4.8, "PBE0-D3(BJ)": 4.53, "r²SCAN-D4": 4.35, "B2GP-PLYP-D3(BJ)": 4.67, "CCSD(T)": 4.76}, "agreement": "They agree on its sign, and span 0.45 eV (9% of ωB97M-V's).", "of_which_eV": {"zero-point": -0.18, "spin–orbit": 0.0}}, {"dissociative ionisation": "e⁻ + PhCF3 → Ph⁺ + CF3 + 2 e⁻", "eV": {"ωB97M-V": 12.88, "PBE0-D3(BJ)": 12.78, "r²SCAN-D4": 12.59, "B2GP-PLYP-D3(BJ)": 12.84, "CCSD(T)": 12.99}, "agreement": "They agree on its sign, and span 0.40 eV (3% of ωB97M-V's).", "of_which_eV": {"zero-point": -0.23, "spin–orbit": 0.0}, "dissociation_energy_of_PhCF3⁺_into_these_in_ωB97M-V_eV": 3.36}, {"dissociative ionisation": "e⁻ + PhCF3 → Ph + CF3⁺ + 2 e⁻", "eV": {"ωB97M-V": 13.71, "PBE0-D3(BJ)": 13.62, "r²SCAN-D4": 13.47, "B2GP-PLYP-D3(BJ)": 13.74, "CCSD(T)": 13.79}, "agreement": "They agree on its sign, and span 0.32 eV (2% of ωB97M-V's).", "of_which_eV": {"zero-point": -0.11, "spin–orbit": 0.0}, "dissociation_energy_of_PhCF3⁺_into_these_in_ωB97M-V_eV": 4.19}, {"dissociative attachment": "e⁻ + PhCF3 → Ph⁻ + CF3", "eV": {"ωB97M-V": 3.68, "PBE0-D3(BJ)": 3.62, "r²SCAN-D4": 3.5, "B2GP-PLYP-D3(BJ)": 3.61, "CCSD(T)": 3.64}, "agreement": "They agree on its sign, and span 0.18 eV (5% of ωB97M-V's).", "of_which_eV": {"zero-point": -0.24, "spin–orbit": 0.0}}, {"dissociative attachment": "e⁻ + PhCF3 → Ph + CF3⁻", "eV": {"ωB97M-V": 2.97, "PBE0-D3(BJ)": 3.04, "r²SCAN-D4": 2.85, "B2GP-PLYP-D3(BJ)": 3.02, "CCSD(T)": 2.99}, "agreement": "They agree on its sign, and span 0.19 eV (6% of ωB97M-V's).", "of_which_eV": {"zero-point": -0.25, "spin–orbit": 0.0}}, {"ion pair": "e⁻ + PhCF3 → Ph⁺ + CF3⁻ + e⁻", "eV": {"ωB97M-V": 11.04, "PBE0-D3(BJ)": 11.28, "r²SCAN-D4": 11.09, "B2GP-PLYP-D3(BJ)": 11.18, "CCSD(T)": 11.23}, "agreement": "They agree on its sign, and span 0.24 eV (2% of ωB97M-V's).", "of_which_eV": {"zero-point": -0.31, "spin–orbit": 0.0}}]}, {"parts": [{"species": "C7H4F3 (SMILES FC(F)(F)c1[c]cccc1)", "spins": {"C7H4F3 (SMILES FC(F)(F)c1[c]cccc1)": "doublet", "C7H4F3⁺ (from the SMILES FC(F)(F)c1[c]cccc1)": "singlet", "C7H4F3⁻ (from the SMILES FC(F)(F)c1[c]cccc1)": "singlet"}, "in_ωB97M-V_eV": {"adiabatic ionisation energy": 8.64, "adiabatic electron affinity": 1.8}}, {"species": "H", "name": "hydrogen atom", "spins": {"H": "doublet", "H⁺": "singlet", "H⁻": "singlet"}, "in_ωB97M-V_eV": {"adiabatic ionisation energy": 13.45, "adiabatic electron affinity": 0.76}}], "thresholds": [{"bond dissociation energy at 0 K": "PhCF3 → C7H4F3 (SMILES FC(F)(F)c1[c]cccc1) + H", "eV": {"ωB97M-V": 4.89, "PBE0-D3(BJ)": 4.71, "r²SCAN-D4": 4.62, "B2GP-PLYP-D3(BJ)": 4.84, "CCSD(T)": 4.86}, "agreement": "They agree on its sign, and span 0.27 eV (6% of ωB97M-V's).", "of_which_eV": {"zero-point": -0.36, "spin–orbit": 0.0}}, {"dissociative ionisation": "e⁻ + PhCF3 → C7H4F3⁺ (from the SMILES FC(F)(F)c1[c]cccc1) + H + 2 e⁻", "eV": {"ωB97M-V": 13.53, "PBE0-D3(BJ)": 13.49, "r²SCAN-D4": 13.38, "B2GP-PLYP-D3(BJ)": 13.56, "CCSD(T)": 13.65}, "agreement": "They agree on its sign, and span 0.27 eV (2% of ωB97M-V's).", "of_which_eV": {"zero-point": -0.41, "spin–orbit": 0.0}, "dissociation_energy_of_PhCF3⁺_into_these_in_ωB97M-V_eV": 4.01}, {"dissociative ionisation": "e⁻ + PhCF3 → C7H4F3 (SMILES FC(F)(F)c1[c]cccc1) + H⁺ + 2 e⁻", "eV": {"ωB97M-V": 18.34, "PBE0-D3(BJ)": 18.35, "r²SCAN-D4": 18.23, "B2GP-PLYP-D3(BJ)": 18.42, "CCSD(T)": 18.46}, "agreement": "They agree on its sign, and span 0.23 eV (1% of ωB97M-V's).", "of_which_eV": {"zero-point": -0.36, "spin–orbit": 0.0}, "dissociation_energy_of_PhCF3⁺_into_these_in_ωB97M-V_eV": 8.82}, {"dissociative attachment": "e⁻ + PhCF3 → C7H4F3⁻ (from the SMILES FC(F)(F)c1[c]cccc1) + H", "eV": {"ωB97M-V": 3.09, "PBE0-D3(BJ)": 3.15, "r²SCAN-D4": 3.11, "B2GP-PLYP-D3(BJ)": 3.11, "CCSD(T)": 3.08}, "agreement": "They agree on its sign, and span 0.07 eV (2% of ωB97M-V's).", "of_which_eV": {"zero-point": -0.41, "spin–orbit": 0.0}}, {"dissociative attachment": "e⁻ + PhCF3 → C7H4F3 (SMILES FC(F)(F)c1[c]cccc1) + H⁻", "eV": {"ωB97M-V": 4.13, "PBE0-D3(BJ)": 4.13, "r²SCAN-D4": 3.94, "B2GP-PLYP-D3(BJ)": 4.34, "CCSD(T)": 4.14}, "agreement": "They agree on its sign, and span 0.40 eV (10% of ωB97M-V's).", "of_which_eV": {"zero-point": -0.36, "spin–orbit": 0.0}}, {"ion pair": "e⁻ + PhCF3 → C7H4F3⁺ (from the SMILES FC(F)(F)c1[c]cccc1) + H⁻ + e⁻", "eV": {"ωB97M-V": 12.77, "PBE0-D3(BJ)": 12.9, "r²SCAN-D4": 12.7, "B2GP-PLYP-D3(BJ)": 13.05, "CCSD(T)": 12.93}, "agreement": "They agree on its sign, and span 0.35 eV (3% of ωB97M-V's).", "of_which_eV": {"zero-point": -0.41, "spin–orbit": 0.0}}]}], "notes": ["In ωB97M-V the lowest dissociative ionisation here is e⁻ + PhCF3 → C7H5F2⁺ (from the SMILES F[C](F)c1ccccc1) + F + 2 e⁻, at 11.96 eV. It's the lowest in the other methods too.", "In ωB97M-V the lowest dissociative attachment here is e⁻ + PhCF3 → C7H5F2 (SMILES F[C](F)c1ccccc1) + F⁻, at 1.76 eV. It's the lowest in the other methods too."]}, "structures": [{"species": "PhCF3", "spin": "singlet", "starts_relaxed": {"by the learned potential": 16, "by DFT": 2}, "in_ωB97X-D3(BJ)": {"parts": [{"part": "F", "count": 3, "distances_Å": {"C–F": 1.35}, "Hirshfeld_charge_e": -0.09}, {"part": "C", "count": 1, "Hirshfeld_charge_e": 0.24}, {"part": "C", "count": 1, "distances_Å": {"C–C": 1.511}, "Hirshfeld_charge_e": -0.05}, {"part": "CH", "count": 4, "distances_Å": {"C–C": 1.398, "C–H": 1.093}, "Hirshfeld_charge_e": 0.02}, {"part": "CH", "count": 1, "distances_Å": {"C–C": [1.396, 1.396], "C–H": 1.092}, "Hirshfeld_charge_e": 0.02}], "zero_point_energy_eV": 2.907, "atoms_Å": "F 0.000 0.000 0.000; C 0.591 -1.034 0.636; F 0.072 -2.167 0.123; F 0.195 -0.970 1.928; C 2.096 -0.984 0.514; C 2.749 0.244 0.662; C 4.140 0.299 0.591; C 4.876 -0.869 0.373; C 4.221 -2.092 0.225; C 2.828 -2.153 0.297; H 2.167 1.154 0.828; H 4.653 1.258 0.705; H 5.967 -0.824 0.317; H 4.795 -3.005 0.051; H 2.310 -3.107 0.180"}}, {"species": "PhCF3⁺", "spin": "doublet", "⟨S²⟩_in_ωB97M-V": 0.77, "starts_relaxed": {"by the learned potential": 30, "by DFT": 2}, "in_ωB97X-D3(BJ)": {"parts": [{"part": "F", "count": 3, "distances_Å": {"C–F": 1.339}, "Hirshfeld_charge_e": -0.06, "Hirshfeld_spin": 0.0}, {"part": "C", "count": 1, "Hirshfeld_charge_e": 0.25, "Hirshfeld_spin": 0.0}, {"part": "C", "count": 1, "distances_Å": {"C–C": 1.526}, "Hirshfeld_charge_e": 0.01, "Hirshfeld_spin": 0.04}, {"part": "CH", "count": 2, "distances_Å": {"C–C": 1.43, "C–H": 1.096}, "Hirshfeld_charge_e": 0.24, "Hirshfeld_spin": 0.37}, {"part": "CH", "count": 1, "distances_Å": {"C–C": 1.432, "C–H": 1.093}, "Hirshfeld_charge_e": 0.15, "Hirshfeld_spin": 0.08}, {"part": "CH", "count": 1, "distances_Å": {"C–C": 1.372, "C–H": 1.093}, "Hirshfeld_charge_e": 0.14, "Hirshfeld_spin": 0.04}, {"part": "CH", "count": 1, "distances_Å": {"C–C": [1.368, 1.438], "C–H": 1.093}, "Hirshfeld_charge_e": 0.14, "Hirshfeld_spin": 0.09}], "zero_point_energy_eV": 2.834, "atoms_Å": "F 0.000 0.000 0.000; C 0.817 -0.792 0.706; F 0.362 -2.042 0.659; F 0.817 -0.373 1.978; C 2.230 -0.696 0.138; C 2.868 0.584 0.132; C 4.191 0.755 -0.390; C 4.862 -0.331 -0.894; C 4.223 -1.605 -0.886; C 2.895 -1.782 -0.363; H 2.331 1.451 0.534; H 4.645 1.749 -0.378; H 5.873 -0.236 -1.300; H 4.753 -2.476 -1.286; H 2.435 -2.773 -0.371"}}], "notes_on_the_results": {"doubts": ["In the reference determinant of B2GP-PLYP-D3(BJ), C7H5F2 (SMILES F[C](F)c1ccccc1) is a mixture of spins (⟨S²⟩ is 0.96, against 0.75 for a pure doublet), which makes B2GP-PLYP-D3(BJ) less sure."]}, "run_times": ["search over shapes, conformers and spins, with the learned potential OrbMol-v2, 3 runs (14 to 15 atoms): 40 to 62 s each on 4 vCPUs (AMD EPYC).", "ωB97X-D3(BJ) relaxations of a neutral species, with its vibrations, and its single points in four functionals and with spin–orbit coupling, and its ions at that structure, its Hartree–Fock orbitals and its dipole in small fields, in PySCF, 3 runs (14 to 15 atoms): 764 to 1,123 s each on 8 vCPUs (AMD EPYC).", "CCSD(T) in a quadruple-zeta basis, in PySCF, 15 runs (14 to 15 atoms): 478 to 8,444 s each on 32 vCPUs (AMD EPYC, Intel Xeon).", "search over the ions' shapes, conformers and spins, with the learned potential OrbMol-v2, 5 runs (4 to 15 atoms): 17 to 113 s each on 4 vCPUs (AMD EPYC).", "ωB97X-D3(BJ) relaxations of a cation, with its vibrations, and its single points in four functionals and with spin–orbit coupling, in PySCF, 3 runs (14 to 15 atoms): 412 to 528 s each on 8 vCPUs (AMD EPYC).", "ωB97X-D3(BJ) relaxations of an anion, in PySCF (15 atoms): 643 s on 8 vCPUs (AMD EPYC).", "ωB97X-D3(BJ) relaxations of an anion, with its vibrations, and its single points in four functionals and with spin–orbit coupling, in PySCF, 2 runs (14 atoms): 605 to 678 s each on 8 vCPUs (AMD EPYC).", "ωB97X-D3(BJ) relaxations of a neutral species, with its vibrations, and its single points in four functionals and with spin–orbit coupling, and its ions at that structure, its Hartree–Fock orbitals and its dipole in small fields, in PySCF, 4 runs (1 to 11 atoms): 6 to 1,164 s each on 4 vCPUs (AMD EPYC).", "CCSD(T) in a quadruple-zeta basis, in PySCF, 6 runs (1 atoms): 4 to 8 s each on 4 vCPUs (AMD EPYC).", "ωB97X-D3(BJ) relaxations of a cation, with its vibrations, and its single points in four functionals and with spin–orbit coupling, in PySCF, 4 runs (1 to 11 atoms): 4 to 620 s each on 4 vCPUs (AMD EPYC).", "ωB97X-D3(BJ) relaxations of an anion, with its vibrations, and its single points in four functionals and with spin–orbit coupling, in PySCF, 4 runs (1 to 11 atoms): 4 to 691 s each on 4 vCPUs (AMD EPYC, Intel Xeon).", "CCSD(T) in a quadruple-zeta basis, in PySCF, 9 runs (4 to 11 atoms): 17 to 572 s each on 8 vCPUs (AMD EPYC, Intel Xeon)."]}